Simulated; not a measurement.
{"formula": "GdPt2Si2", "space_group": "P4/nmm", "property": "orbital make-up of the electronic states", "method": {"name": "r²SCAN, with Löwdin's projections of the states", "program": "our DFT code", "known_error": "In our tests on 61 crystals, our DFT code and VASP agreed within 0.05 eV on a centre and 1 point on a share nine times in ten, but another choice of orbitals often changes a share by 10 to 60% of itself, and typically moves a centre by 0.1 eV, or by 0.3 for an early metal's d and 0.7 for a metal's p."}, "notes": ["Our DFT code projects the states on free atoms' orbitals, made orthogonal by Löwdin's method, and our own script averages over energy, so counts and shares are approximate.", "A shell's centre is the mean energy of the middle 80% of its filled states, over all its element's atoms, and its marks are the means around their 10% and 90% points. Its count includes its share of the bonds, so a formally empty shell has one too.", "r²SCAN puts Gd's filled 4f states about 3 eV too high, and its empty ones too low.", "Energies are from the Fermi level, and states are counted down to −12 eV, or −17 for Gd 5d and Si 3p. A shell may have gaps between its marks, so its centre is a mean and needn't be a level. Weight in a distant band can pull a mark far out, and the centre too.", "Densities of states are of both spins, and are converged to about 5%, except beside narrow peaks and in dips. Those at the Fermi level are averaged over about 0.1 eV, so beside a steep edge they take in its tail.", "The rest of the states lies in shells that aren't named, such as most elements' outer s, or in no orbital, as between the atoms. Most metals' empty p shells aren't projected on, so their neighbours' counts and shares take in part of that weight.", "The d shell of Gd is wide enough to take in part of the neighbours' states, so its weight in the filled states and at the Fermi level can be too high.", "These states are calculated without spin–orbit coupling, which would split Gd 4f and Pt 5d.", "The remaining notes are on the crystal's structure and ground state.", "r²SCAN can choose the wrong magnetic order in a metal."], "caution": "The crystal's structure or ground state is in some doubt; see the notes after the results.", "structure": {"origin_choice": 2, "cell": {"a": 4.199, "c": 9.826}, "sites": [["Gd", "2c", 0.25, 0.25, 0.2543], ["Pt", "2a", 0.75, 0.25, 0], ["Pt", "2c", 0.25, 0.25, 0.6232], ["Si", "2b", 0.75, 0.25, 0.5], ["Si", "2c", 0.25, 0.25, 0.8672]], "relaxed_in": "r²SCAN", "starting_structure": "a measured one from the Crystallography Open Database"}, "values": {"filled_shells": {"Gd 5d": {"electrons_per_atom": 2.2, "centre_eV": -3.02, "lower_mark_eV": -8.4, "upper_mark_eV": -0.4}, "Gd 4f": {"electrons_per_atom": 7.1, "centre_eV": -5.46, "lower_mark_eV": -5.6, "upper_mark_eV": -5.3}, "Pt 5d": {"electrons_per_atom": 8.9, "centre_eV": -4.55, "lower_mark_eV": -6.7, "upper_mark_eV": -2.3}, "Si 3p": {"electrons_per_atom": 2.8, "centre_eV": -4.31, "lower_mark_eV": -7.5, "upper_mark_eV": -0.8}}, "states_at_the_fermi_level_per_eV_per_atom": 0.44, "mean_states_per_eV_per_atom_in_ranges_from_the_fermi_level": {"−1.5 to 0 eV": 0.46, "−0.3 to 0 eV": 0.46, "0 to 0.3 eV": 0.43, "0 to 1.5 eV": 0.35}, "shares_at_the_fermi_level_percent": {"Pt 5d": 29, "Si 3p": 29, "Gd 5d": 28, "Gd 4f": 2, "the rest": 12}, "states_at_the_fermi_level_per_eV_per_atom_of_its_element": {"Gd 5d": 0.61, "Gd 4f": 0.046, "Pt 5d": 0.32, "Si 3p": 0.32}}, "ground_state": {"method": "r²SCAN", "program": "our DFT code", "energy_above_hull_meV_per_atom": 0, "magnetic_order": "antiferromagnetic", "kind_of_order_is_decided_in_this_method": false}, "notes_on_the_results": {"notes": ["Within 1.5 eV of the Fermi level the density of states, per eV and atom and averaged over about 0.1 eV, is highest (1.54) at the upper end of that range. Within 1.5 eV of the Fermi level it is lowest (0.28) at +0.70 eV.", "The remaining notes are on the crystal's structure and ground state.", "The magnetic order is undecided, since the lowest states are too close to rank with confidence."]}, "run_times": {"this_property": ["Our DFT code, r²SCAN single point with density of states (20 atoms, 144 k-points, 847-point k-mesh for the density of states, spin-polarised): 2.5 min on 16 vCPUs (AMD EPYC)."]}}